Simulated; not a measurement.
{"film": "amorphous In–Ga–Zn oxide (In:Ga:Zn = 5:1:6)", "defect": "none", "method": "Plane-wave PAW DFT in VASP 6.6.1, with the potentials In_d, Ga_d_GW, Zn, O and H, at 450 eV, in a periodic amorphous cell of about 72 metal atoms, made self-consistent at the one k-point (¼, ¼, ¼). Each run begins with a rough one in PBEsol, which in a charged cell gives a BRMIX warning, as it starts from neutral atoms. Every run is a single point at a structure that r²SCAN relaxed in our DFT code, in a cell that a learned potential had quenched. r²SCAN and LAK are meta-GGAs, and HSE06 is a screened hybrid. A quadrupole coupling, as NMR sees it, is C_Q = eQV_zz/h, where V_zz is the largest principal value in size of the electric field gradient at the nucleus, with the atoms at rest and no spin. η is that tensor's asymmetry, from 0 to 1, and near 1 the sign of C_Q means little. Q is 2.85783 for ²H, −25.58 for ¹⁷O, 772 for ¹¹⁵In, 107 for ⁷¹Ga and 122 for ⁶⁷Zn, in mb (Pyykkö, Mol. Phys. 116, 1328, 2018), the last good to 8%. The cores are frozen, so their polarisation is left out. Semicore r²SCAN frees the s and p shells under the metals' d shells, with their _sv_GW potentials at 520 eV. In, Ga and Zn count as bonded to O within 2.65, 2.35 and 2.5 Å, and to H within 2.45, 2.2 and 2.25, and H to O within 1.3.", "film's_making": "The film is modelled by 7 cubic, periodic and stoichiometric cells of 162 atoms, with no surface and no hydrogen of their own. A learned potential cooled each from a melt, at 10 K/ps from 1,900 to 700 K, at no pressure. 1 more of this film's cells was dropped for beginning to crystallise. r²SCAN relaxed the cells to zero pressure, though a cube keeps a shear stress of about 1 GPa, and aged them: it put a vacancy (neutral, and +2) or a proton at each O, or a hydride beside each metal atom, relaxed, undid that and relaxed again, and kept any form that was over 0.04 eV lower with no O–O or metal–metal bond. A wider search can still find lower ones. A sputtered or ALD film isn't made so, and its structure may differ.", "known_errors": "Against PySCF's r²SCAN with all electrons in 11 small molecules, the gradients at In, Ga and Zn were on average 10 to 12% too small with the usual potentials, and 2 to 4% with semicore ones, which free the next s and p shells. With either they were about 4% too small at O, and 3% too large at H. In four cells of amorphous InGaZnO₄, semicore potentials raised In's by 10%, Ga's by 9% and Zn's by 4%. No value here is corrected for that. In five defects' cells with the usual potentials, a cutoff of 600 eV or four k-points moved an element's in r²SCAN by under 1% on average. No larger cell was tried, and no second code has repeated a film.", "lab_check": "Against seven measured couplings of Zn, Ga and O in crystalline oxides and hydroxides, r²SCAN's median miss was 20%, which misses our bar of 15%, LAK's 20% and HSE06's 18%. r²SCAN's were 20 to 26% too small at three Ga, 43% at the one Zn, and up to 17% too large at three O. With semicore potentials, which we tried afterwards, its median miss was 18%. We found none at In or H, or in a film.", "summary_of": "Quadrupole couplings", "density_g/cm³": 6.14, "cells": 7, "the mean size of ¹¹⁵In's C_Q over a cell's atoms, in MHz": {"values": 7, "mean": {"r²SCAN": 196, "LAK": 194, "HSE06": 207, "semicore r²SCAN": 214}, "standard_deviation": {"r²SCAN": 12, "LAK": 12, "HSE06": 13, "semicore r²SCAN": 14}, "least": {"r²SCAN": 183, "LAK": 181, "HSE06": 193, "semicore r²SCAN": 199}, "most": {"r²SCAN": 220, "LAK": 218, "HSE06": 232, "semicore r²SCAN": 240}}, "the mean size of ¹⁷O's C_Q over a cell's atoms, in MHz": {"values": 7, "mean": {"r²SCAN": 2.94, "LAK": 2.76, "HSE06": 3.09, "semicore r²SCAN": 2.94}, "standard_deviation": {"r²SCAN": 0.15, "LAK": 0.13, "HSE06": 0.15, "semicore r²SCAN": 0.15}, "least": {"r²SCAN": 2.65, "LAK": 2.49, "HSE06": 2.79, "semicore r²SCAN": 2.65}, "most": {"r²SCAN": 3.06, "LAK": 2.86, "HSE06": 3.22, "semicore r²SCAN": 3.05}}, "the mean size of ⁶⁷Zn's C_Q over a cell's atoms, in MHz": {"values": 7, "mean": {"r²SCAN": 20.7, "LAK": 21.1, "HSE06": 21.2, "semicore r²SCAN": 21.5}, "standard_deviation": {"r²SCAN": 0.6, "LAK": 0.6, "HSE06": 0.5, "semicore r²SCAN": 0.6}, "least": {"r²SCAN": 20.1, "LAK": 20.4, "HSE06": 20.6, "semicore r²SCAN": 20.7}, "most": {"r²SCAN": 21.8, "LAK": 22.2, "HSE06": 22.3, "semicore r²SCAN": 22.6}}, "the mean size of ⁷¹Ga's C_Q over a cell's atoms, in MHz": {"values": 7, "mean": {"r²SCAN": 16.4, "LAK": 16.5, "HSE06": 17.1, "semicore r²SCAN": 17.9}, "standard_deviation": {"r²SCAN": 2.1, "LAK": 2.1, "HSE06": 2.2, "semicore r²SCAN": 2.4}, "least": {"r²SCAN": 12.6, "LAK": 12.6, "HSE06": 13.2, "semicore r²SCAN": 13.7}, "most": {"r²SCAN": 18.5, "LAK": 18.6, "HSE06": 19.4, "semicore r²SCAN": 20.1}}}